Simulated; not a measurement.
{"formula": "Ba2ZrSe4", "space_group": "I4/mmm", "property": "phonon spectrum", "method": {"name": "harmonic phonons by finite displacements in r²SCAN+rVV10", "program": "Our DFT code for the forces and phonopy 4.13 for the interpolation, with our own scripts for the force constants and sums", "known_error": "In our tests of r²SCAN, 11 of 136 crystals with a measured structure had an imaginary mode, and in 7 crystals whose lowest mode was at 20i to 73i cm⁻¹, VASP's lay within 9 cm⁻¹ of it."}, "notes": ["The force constants are from frozen waves at 4 distinct wavevectors, on a superlattice that is at least 10 Å across.", "The LO–TO splitting is from Born charges and ε∞ found by perturbation theory in our DFT code with r²SCAN.", "The optical frequencies at Γ are without the shift of the longitudinal modes.", "The zone's boundary is listed only where a wave doubles the cell.", "The dispersion's lines are in the reciprocal axes of the conventional cell, and run from Γ up to the wave that doubles the primitive cell. A point with * is interpolated, which is least sure for the lowest branches, and can make a real mode imaginary. At ζ = 0 the longitudinal modes have their shift for that direction.", "A negative frequency is an imaginary one.", "Wavevectors q are in the reciprocal axes of the conventional cell."], "caution": "Some of these results are doubtful; see the notes after them.", "values": {"has_imaginary_modes": true, "most_imaginary_frequency_cm-1": -32, "most_imaginary_at": "q = (1/2, 1/2, 0)", "highest_frequency_cm-1": 307, "optical_frequencies_at_gamma_cm-1": [31, 31, 50, 50, 62, 62, 77, 77, 77, 77, 84, 101, 106, 119, 174, 190, 248, 248], "highest_longitudinal_frequency_at_gamma_cm-1": 307, "frequencies_at_zone_boundary_cm-1": {"q = (1/2, 1/2, 0)": [-32, -15, 20, 46, 50, 61, 63, 69, 73, 84, 86, 114, 115, 117, 136, 166, 179, 212, 233, 233, 284], "q = (0, 0, 1)": [23, 23, 41, 41, 47, 47, 66, 66, 69, 69, 70, 76, 78, 78, 84, 90, 139, 211, 222, 249, 249], "q = (1/2, 0, 1/2)": [33, 34, 41, 44, 50, 66, 69, 71, 74, 76, 88, 90, 103, 104, 121, 127, 174, 188, 232, 249, 270]}, "dispersion_cm-1": {"(ζ, 0, 0)": {"ζ = 0": [0, 0, 0, 31, 36, 50, 50, 62, 71, 77, 77, 77, 84, 101, 106, 119, 133, 174, 190, 248, 307], "ζ = 1/4*": [25, 27, 40, 43, 50, 53, 62, 62, 64, 77, 90, 91, 92, 109, 113, 124, 163, 178, 184, 249, 300], "ζ = 1/2*": [31, 37, 41, 45, 49, 65, 66, 70, 76, 77, 86, 91, 104, 107, 117, 129, 174, 188, 232, 249, 270], "ζ = 3/4*": [37, 37, 44, 45, 48, 52, 66, 67, 70, 72, 83, 90, 91, 94, 99, 137, 153, 180, 203, 249, 285], "ζ = 1": [23, 23, 41, 41, 47, 47, 66, 66, 69, 69, 70, 76, 78, 78, 84, 90, 139, 211, 222, 249, 249]}, "(ζ, ζ, 0)": {"ζ = 0": [0, 0, 0, 31, 36, 50, 50, 62, 71, 77, 77, 77, 84, 101, 106, 119, 133, 174, 190, 248, 307], "ζ = 1/8*": [18, 30, 36, 38, 47, 49, 54, 69, 71, 76, 84, 94, 95, 103, 107, 122, 139, 176, 186, 245, 307], "ζ = 1/4*": [23, 37, 41, 49, 53, 54, 60, 69, 69, 74, 93, 106, 107, 121, 124, 152, 165, 179, 180, 237, 304], "ζ = 3/8*": [-18, 16, 37, 50, 52, 54, 64, 65, 72, 81, 90, 111, 113, 120, 133, 169, 180, 199, 211, 230, 293], "ζ = 1/2": [-32, -15, 20, 46, 50, 61, 63, 69, 73, 84, 86, 114, 115, 117, 136, 166, 179, 212, 233, 233, 284]}, "(0, 0, ζ)": {"ζ = 0": [0, 0, 0, 31, 31, 50, 50, 62, 62, 77, 77, 77, 77, 84, 106, 114, 127, 190, 240, 248, 248], "ζ = 1/4*": [9, 9, 23, 32, 32, 49, 49, 62, 62, 76, 76, 78, 78, 84, 98, 114, 131, 192, 239, 248, 248], "ζ = 1/2*": [17, 17, 36, 36, 44, 49, 49, 63, 63, 74, 74, 78, 78, 84, 85, 108, 136, 197, 234, 248, 248], "ζ = 3/4*": [21, 21, 40, 40, 47, 47, 64, 64, 64, 71, 71, 74, 78, 78, 84, 99, 138, 205, 227, 249, 249], "ζ = 1": [23, 23, 41, 41, 47, 47, 66, 66, 69, 69, 70, 76, 78, 78, 84, 90, 139, 211, 222, 249, 249]}}, "density_of_states": {"bin_width_cm-1": 20, "percent_of_modes": [1, 9, 16, 20, 11, 10, 7, 1, 5, 6, 2, 3, 3, 1, 4, 0], "percent_imaginary": 1.2}, "mean_frequency_cm-1": null, "zero_point_energy_meV_per_atom": null, "vibrational_entropy_J_per_K_mol_atoms": null, "isochoric_heat_capacity_J_per_K_mol_atoms": null}, "structure": {"cell": {"a": 5.169, "c": 16.373}, "sites": [["Ba", "4e", 0, 0, 0.359], ["Zr", "2a", 0, 0, 0], ["Se", "4c", 0, 0.5, 0], ["Se", "4e", 0, 0, 0.1652]], "relaxed_in": "r²SCAN+rVV10", "starting_structure": "a calculated one, made by putting other elements into a structure from the Materials Project or the Crystallography Open Database and relaxing it with the learned potential PET-OMat"}, "ground_state": {"method": "r²SCAN+rVV10", "program": "our DFT code", "energy_above_hull_meV_per_atom": 47, "magnetic_order": "none"}, "notes_on_the_results": {"notes": ["There are imaginary modes at 1 of the 4 wavevectors that were calculated. The lowest calculated mode is 32i cm⁻¹ at q = (1/2, 1/2, 0). It has 79% of its kinetic energy on Se and 21% on Ba. Se moves furthest. So the crystal would distort at 0 K, unless zero-point motion prevents it. Heat can make such a structure stable, which harmonic phonons can't show.", "The sums over the modes don't count as values, since they need every mode to be real. With every imaginary mode, which is 1.2% of all, taken as a real one of the same size, the sums over the zone give a mean frequency of 108 cm⁻¹, a zero-point energy of 20.2 meV per atom, and at 298 K an entropy of 46.9 and a heat capacity of 24.2 J/(K·mol of atoms).", "The remaining notes are on the crystal's structure and ground state.", "At its size, the gap in r²SCAN+rVV10 is typically 20 to 40% too narrow, by our tests, and can be under half the real one."]}, "run_times": {"this_property": ["Our DFT code, r²SCAN+rVV10 single point (7 atoms, 256 k-points): 16 s on 4 vCPUs (AMD EPYC).", "Our DFT code, r²SCAN+rVV10 single point, 24 runs: from 11 s (7 atoms, 256 k-points) to 35 s (14 atoms, 128 k-points) on 16 vCPUs (AMD EPYC), summing to 8.8 min.", "Our DFT code, r²SCAN DFPT permittivity and Born charges with their ground state (7 atoms, 200 k-points, 600-point k-mesh for the density and further k-points of its own for the field's response): 60 s on 16 vCPUs (AMD EPYC).", "phonopy, phonon spectrum and thermal properties from given force constants (7 atoms): 2 s on 4 vCPUs (AMD EPYC).", "phonopy, phonon density of states from given force constants (7 atoms): 2 s on 4 vCPUs (AMD EPYC).", "phonopy, phonon dispersion from given force constants (7 atoms): 1 s on 4 vCPUs (AMD EPYC).", "Together these used 2.6 vCPU-hours."]}}